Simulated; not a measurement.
{"formula": "Mg2Pd8Te", "space_group": "Immm", "property": "Bader charges", "method": {"name": "r²SCAN, with Bader's analysis of the density", "program": "our DFT code", "known_error": "In our tests on over 100 crystals, our DFT code's and VASP's mean charges of an element differed by 0.01 e in the median, and by about 0.3 e at most, in perchlorates, where our DFT code's match a calculation with all the electrons."}, "notes": ["Sites are numbered by element in the order of the structure's list, and are given only where an element's atoms differ by 0.05 e or more.", "A Bader charge is not an oxidation state: in a salt it's usually smaller, and in an alloy it also counts how the atoms share the space.", "Our own script averages the atoms' charges, and gives any maximum of the density on a bond between two like atoms of a non-metal or metalloid to those atoms.", "Electrons between the atoms, as in an electride, count as an atom's unless the density has a maximum there.", "The values leave out spin–orbit coupling."], "structure": {"cell": {"a": 4.531, "b": 5.763, "c": 13.827}, "sites": [["Mg", "4i", 0, 0, 0.1875], ["Pd", "4g", 0, 0.239, 0], ["Pd", "4j", 0.5, 0, 0.319], ["Pd", "8l", 0, 0.2638, 0.3527], ["Te", "2c", 0.5, 0.5, 0]], "relaxed_in": "r²SCAN", "starting_structure": "a calculated one from the Alexandria database"}, "values": {"mean_charges_e": {"Mg": 1.6, "Pd": -0.46, "Te": 0.46}, "charges_of_unlike_sites_e": {"Pd1": -0.31, "Pd2": -0.44, "Pd3": -0.54}, "mean_basin_volumes_Å3": {"Mg": 5.5, "Pd": 19.0, "Te": 17.8}}, "ground_state": {"method": "r²SCAN", "program": "our DFT code", "energy_above_hull_meV_per_atom": 63, "magnetic_order": "none"}, "run_times": {"this_property": ["Our DFT code, r²SCAN single point with Bader charges (11 atoms, 480 k-points): 41 s on 4 vCPUs (Intel Xeon)."]}}